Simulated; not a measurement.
{"formula": "RbNaAsS3", "space_group": "C2/m", "property": "relaxed structure and formation energy", "method": {"name": "r²SCAN+rVV10", "program": "dft"}, "notes": ["The hull is built from a list of measured and predicted phases of these elements, in the same method. Most of those were relaxed by a learned potential and then loosely by DFT, which in a few left the potential's cell as it was.", "A label such as S1 counts that element's sites, in the structure's order.", "The formation energy is relative to bcc Rb, bcc Na, grey As and orthorhombic S₈.", "Our list of phases has no other structure of this formula, so none was compared.", "The gap in r²SCAN+rVV10 is typically 20 to 30% too narrow, by our tests."], "values": {"formation_energy_eV_per_atom": -0.852, "energy_above_hull_meV_per_atom": 69, "cohesive_energy_eV_per_atom": 3.23, "band_gap_eV": 1.88, "gap_is_direct": false, "least_direct_gap_eV": 1.95, "density_g_per_cm3": 2.7, "volume_Å3_per_atom": 28.62, "magnetic_order": "none", "dimensions_of_bonding": 3, "is_polar": false, "nearest_neighbours_Å": {"As–S": 2.15, "Na–S": 2.87, "Rb–S": 3.24}, "neighbours": {"Rb": "6 S (2 at 3.24, 2 at 3.31 and 2 at 3.37 Å) [RbS₆ octahedron, angles 81 to 112°]", "Na": "6 S (2 at 2.87, 2 at 2.90 and 2 at 3.18 Å) [NaS₆ octahedron, uneven bonds, angles 76 to 100°]", "As": "3 S at 2.15 Å and 1 As at 2.57 Å", "S1": "1 As at 2.15 Å, 2 Na at 2.90 Å and 2 Rb at 3.31 Å", "S2": "1 As at 2.15 Å, 2 Na at 2.87 and 3.18 Å and 2 Rb at 3.24 and 3.37 Å"}, "shortest_distances_of_other_pairs_Å": {"Na–As": 3.45, "Rb–Rb": 3.69}, "lowest_mixture_of_other_formulas": [{"formula": "Rb3AsS4", "space_group": "Pnma", "share_of_atoms": 0.444, "formation_energy_eV_per_atom": -1.069, "structure_is_from": "Alexandria"}, {"formula": "NaAsS2", "space_group": "P2_1/c", "share_of_atoms": 0.333, "formation_energy_eV_per_atom": -0.718, "structure_is_from": "the Materials Project"}, {"formula": "Na3AsS4", "space_group": "P-42_1c", "share_of_atoms": 0.222, "formation_energy_eV_per_atom": -0.931, "structure_is_by_analogy": true}], "energy_above_that_mixture_meV_per_atom": 69}, "structure": {"cell": {"a": 7.756, "b": 12.105, "c": 7.66, "beta": 107.25}, "sites": [["Rb", "4g", 0, 0.1523, 0], ["Na", "4h", 0, 0.3177, 0.5], ["As", "4i", 0.4411, 0, 0.8247], ["S", "4i", 0.3245, 0, 0.2705], ["S", "8j", 0.215, 0.3514, 0.2572]], "relaxed_in": "r²SCAN+rVV10", "before_relaxation": {"source": "a calculated one, made by putting other elements into a structure from the Materials Project or the Crystallography Open Database and relaxing it with the learned potential PET-OMat", "space_group": "C2/m", "cell": {"a": 7.845, "b": 12.84, "c": 7.99, "beta": 105.63}, "sites": [["Rb", "4g", 0, 0.1597, 0], ["Na", "4h", 0, 0.3457, 0.5], ["As", "4i", 0.4479, 0, 0.8326], ["S", "4i", 0.313, 0, 0.2582], ["S", "8j", 0.2024, 0.3579, 0.2485]]}}, "notes_on_the_results": {"notes": ["DFT reaches this structure both by itself and after a learned potential has taken the relaxation's first steps. No distortion of lower symmetry was looked for, except any that an order of spins or orbitals brings, so the crystal may be unstable against one.", "Through its 6 S, Na shares edges with 3 Na and 2 As, and corners with 2 As. Through its 3 S, As shares edges with 2 Na, and corners with 2 Na. That count leaves out Rb.", "No moments survive from a start with parallel spins.", "The band gap is indirect, from a point near k = (0, 0.67, 0.5) to the zone-boundary point k = (0, 0, 0.5). The least direct gap lies at the zone-boundary point k = (0, 0, 0.5). Here k is in the reciprocal axes of the conventional cell."], "on_the_method": {"known_error": "On compounds with a large volume per atom in our tests, it missed measured formation enthalpies by 0.06 eV per atom and volumes by 1.7% on average. Its competing phases and elements may have used any of our builds. Put on one zero, their energies agreed within 0.13 meV per atom in nine of ten, but about one magnetic run in fifty ended in another state."}}, "run_times": {"relaxation_and_ground_state": ["r²SCAN+rVV10 single point, 2 runs (12 atoms, spin-polarised): 15 s (24 k-points) and 15 s (3×3×3 k-mesh) on 4 vCPUs (Intel Xeon).", "r²SCAN+rVV10 single point (12 atoms, 108 k-points): 4 s on 16 vCPUs (AMD EPYC).", "r²SCAN+rVV10 relaxation, 2 runs (12 atoms): 8 s (24 k-points, 7 steps) and 17 s (18 k-points, 6 steps) on 16 vCPUs (Intel Xeon).", "r²SCAN+rVV10 single point with band energies, 2 runs (12 atoms, 30 k-points): 10 s (bands at 77 k-points) and 10 s (bands at 58 k-points) on 16 vCPUs (Intel Xeon).", "r²SCAN+rVV10 single point with band energies (12 atoms, 30 k-points, bands at 10 k-points): 11 s on 4 vCPUs (Intel Xeon).", "Together these used 16 vCPU-minutes."]}}